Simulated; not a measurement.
{"material": "amorphous Y₀.₇Sm₀.₃O₁.₅ on GaAs", "family": "amorphous insulators on silicon, germanium and other cubic channels", "design": {"channel": "GaAs", "host": "Y", "guest": "Sm", "share": 0.3, "nitrogen": 0}, "what": "one cell of amorphous Y₀.₇Sm₀.₃O₁.₅", "formula": "Sm12Y28O60", "method": "Quenched from the melt with the learned potential PET-MAD, which also gave the vibrations, and relaxed with its cell in r²SCAN (our DFT code). The gap with vibrations is from one snapshot, so its difference from the gap at rest is noisy. A gap is at Γ. It passes over one filled level for every 20 anions, and up to as many empty ones that are spread over fewer than ten atoms. The optical permittivity is from r²SCAN in VASP.", "check_against_measurements": {"summary": "This method failed its check, against internal photoemission from one group on 12 channels and photoemission from seven groups on silicon. Between channels, a change in the insulator's conduction edge over the channel's valence edge was 0.68 eV off (root mean square), where 0.5 was allowed and predicting no change gives 0.70. A change of insulator was 0.69 eV off for electrons, against 0.64, and 0.87 for holes, against 0.92. Without silica, both were about twice as far off as predicting no change. Against internal photoemission, the conduction edges of insulators other than silica lay 0.5 eV too low on silicon, on average, and 0.5 eV too high on germanium. Barriers for holes were 0.7 eV too high on average, and Al₂O₃'s and HfO₂'s on silicon 0.9 to 2.3 eV too high. Nine of the alloy channels weren't compared, SiGe among them. The channel's gap, which the barrier for electrons subtracts, is unchecked, as are the density, the permittivity and the bonds.", "properties": {}}, "known_limit": "Where our DFT code holds a lanthanide's 4f shell in the core, it uses pslibrary's PAW files with an added f projector. That projector was set by agreement with VASP, so a repeat in VASP isn't wholly independent.", "caveats": ["The learned potential treated Sm as Y. DFT has Sm with its 4f shell in the core, so the edges leave out any 4f levels.", "By our own rule, a cell is partly crystallised if its cations' strongest Bragg peak is over half a perfect crystal's. Glassy ones have 0.15 to 0.4 of it, and some lie between.", "The hybrid's gaps of these glasses can miss those of real films by about 2 eV either way. Silica's is 9.9 eV against a measured 8.9 (Afanas'ev and Stesmans, 2000)."], "quench_ps": 13.8, "partly_crystallised": false, "density_g_cm3": 5.61, "optical_permittivity_zz": 3.873, "gap_ev": {"r2scan": 3.931, "hse06": 4.908, "dielectric_dependent_pbe0": 5.716, "dielectric_dependent_pbe0_with_vibrations": 5.648}, "cations": {"Sm": {"anions_around": 6.25, "median_bond_angstrom": 2.345}, "Y": {"anions_around": 6.036, "median_bond_angstrom": 2.275}}, "largest_force_left_ev_angstrom": 0.033, "structure_from_learned_potential": {"lattice_angstrom": [[11.496, 0.0, 0.0], [0.0, 11.496, 0.0], [0.0, 0.0, 11.496]], "sites_fractional": [["O", 0.4179, 0.536, 0.7181], ["Sm", 0.5093, 0.4126, 0.5863], ["Y", 0.0191, 0.2463, 0.7341], ["O", 0.9772, 0.2357, 0.3159], ["Sm", 0.2417, 0.404, 0.1056], ["O", 0.1836, 0.5776, 0.772], ["Y", 0.7932, 0.2102, 0.9311], ["Sm", 0.7471, 0.7146, 0.2066], ["O", 0.9238, 0.644, 0.5696], ["Y", 0.4517, 0.7095, 0.1391], ["Y", 0.271, 0.6133, 0.3557], ["O", 0.8384, 0.5661, 0.1244], ["O", 0.6514, 0.52, 0.6657], ["O", 0.8198, 0.167, 0.1156], ["O", 0.1529, 0.2372, 0.1328], ["Y", 0.1658, 0.8702, 0.1448], ["O", 0.9959, 0.7621, 0.8024], ["O", 0.2878, 0.0354, 0.0584], ["Y", 0.8396, 0.2288, 0.4411], ["O", 0.413, 0.2854, 0.145], ["O", 0.399, 0.7604, 0.3173], ["Y", 0.8657, 0.009, 0.2018], ["O", 0.4717, 0.0731, 0.2994], ["O", 0.9948, 0.2388, 0.9357], ["O", 0.7299, 0.0931, 0.3386], ["O", 0.1392, 0.4737, 0.3018], ["O", 0.6417, 0.3339, 0.2245], ["O", 0.4357, 0.0318, 0.7938], ["O", 0.5045, 0.8758, 0.0501], ["Y", 0.6132, 0.1574, 0.1762], ["Y", 0.6497, 0.8242, 0.9486], ["Y", 0.0871, 0.0516, 0.4276], ["O", 0.9571, 0.0289, 0.8304], ["O", 0.0295, 0.7268, 0.05], ["O", 0.6129, 0.1651, 0.9874], ["O", 0.2913, 0.7539, 0.0401], ["Y", 0.5572, 0.6974, 0.4323], ["O", 0.4251, 0.2895, 0.7237], ["Y", 0.1605, 0.7127, 0.9028], ["Y", 0.5498, 0.908, 0.6697], ["O", 0.5551, 0.4273, 0.9386], ["O", 0.6771, 0.7837, 0.5677], ["O", 0.2832, 0.3391, 0.9341], ["Y", 0.0199, 0.7678, 0.453], ["Sm", 0.8292, 0.0395, 0.6899], ["O", 0.939, 0.3828, 0.5254], ["Y", 0.5753, 0.5849, 0.8292], ["Y", 0.5641, 0.146, 0.4548], ["Sm", 0.0144, 0.6069, 0.2029], ["O", 0.4359, 0.7987, 0.5493], ["Y", 0.6712, 0.4706, 0.0917], ["Y", 0.9729, 0.2989, 0.1227], ["O", 0.5143, 0.7731, 0.812], ["Y", 0.7655, 0.9102, 0.4487], ["O", 0.682, 0.3031, 0.529], ["O", 0.9164, 0.8889, 0.5972], ["Y", 0.4636, 0.2664, 0.936], ["Y", 0.1285, 0.1038, 0.968], ["O", 0.44, 0.0362, 0.5472], ["O", 0.1695, 0.1155, 0.7643], ["O", 0.1365, 0.7332, 0.2878], ["O", 0.7914, 0.8709, 0.0832], ["Y", 0.9104, 0.5374, 0.9381], ["Sm", 0.3648, 0.9112, 0.9261], ["O", 0.965, 0.1379, 0.5644], ["O", 0.6801, 0.0318, 0.5708], ["Sm", 0.485, 0.4191, 0.2939], ["O", 0.1769, 0.6459, 0.5251], ["Y", 0.7949, 0.4045, 0.6523], ["Sm", 0.3573, 0.9231, 0.4149], ["Y", 0.2802, 0.4157, 0.7685], ["Sm", 0.3219, 0.688, 0.6516], ["Sm", 0.3371, 0.1306, 0.6713], ["Y", 0.3027, 0.1397, 0.2248], ["O", 0.8955, 0.7062, 0.3211], ["O", 0.2175, 0.9767, 0.2942], ["O", 0.9444, 0.9425, 0.3616], ["O", 0.1761, 0.9265, 0.5376], ["Sm", 0.0997, 0.9247, 0.7219], ["O", 0.3583, 0.5345, 0.1944], ["O", 0.2165, 0.1887, 0.4061], ["Y", 0.0539, 0.5324, 0.6345], ["O", 0.8191, 0.2312, 0.7415], ["O", 0.6024, 0.5861, 0.2648], ["O", 0.0598, 0.4713, 0.0615], ["O", 0.7669, 0.6506, 0.8594], ["Sm", 0.8211, 0.7403, 0.6936], ["O", 0.019, 0.9949, 0.0978], ["O", 0.4348, 0.5431, 0.4567], ["O", 0.8095, 0.3852, 0.9891], ["O", 0.9481, 0.4463, 0.7701], ["Y", 0.9411, 0.8771, 0.9522], ["O", 0.4576, 0.3021, 0.4398], ["O", 0.2596, 0.8168, 0.7688], ["Y", 0.1066, 0.3356, 0.4268], ["O", 0.6071, 0.6543, 0.0362], ["O", 0.14, 0.9097, 0.927], ["O", 0.158, 0.3558, 0.6316], ["O", 0.6544, 0.827, 0.3264], ["O", 0.7357, 0.9061, 0.7944]]}, "structure_after_r2scan": {"lattice_angstrom": [[11.632, -0.102, -0.182], [-0.102, 11.647, 0.137], [-0.182, 0.137, 11.484]], "sites_fractional": [["O", 0.4251, 0.5332, 0.7235], ["Sm", 0.5149, 0.412, 0.5961], ["Y", 0.0191, 0.2477, 0.7342], ["O", 0.9902, 0.2308, 0.3225], ["Sm", 0.2422, 0.4085, 0.1071], ["O", 0.1903, 0.5789, 0.7861], ["Y", 0.7876, 0.2157, 0.9279], ["Sm", 0.7463, 0.7091, 0.2053], ["O", 0.9292, 0.6424, 0.5731], ["Y", 0.4489, 0.7087, 0.1396], ["Y", 0.2741, 0.6122, 0.3645], ["O", 0.834, 0.5558, 0.1265], ["O", 0.6662, 0.5232, 0.6757], ["O", 0.823, 0.1639, 0.1134], ["O", 0.1567, 0.2284, 0.1349], ["Y", 0.1534, 0.8566, 0.1485], ["O", 0.9979, 0.767, 0.806], ["O", 0.3243, 0.0909, 0.0146], ["Y", 0.8428, 0.2323, 0.437], ["O", 0.4085, 0.3006, 0.1511], ["O", 0.3973, 0.7616, 0.3156], ["Y", 0.8612, 0.9989, 0.1938], ["O", 0.4843, 0.0875, 0.2836], ["O", 0.9929, 0.2342, 0.9345], ["O", 0.7386, 0.0945, 0.3375], ["O", 0.149, 0.4684, 0.315], ["O", 0.6468, 0.3334, 0.2304], ["O", 0.4372, 0.0267, 0.7715], ["O", 0.5059, 0.8696, 0.0442], ["Y", 0.629, 0.1608, 0.1761], ["Y", 0.6454, 0.816, 0.9432], ["Y", 0.0806, 0.0575, 0.41], ["O", 0.9624, 0.0252, 0.8324], ["O", 0.0282, 0.7226, 0.0542], ["O", 0.6124, 0.1724, 0.9877], ["O", 0.2853, 0.7553, 0.0499], ["Y", 0.5547, 0.7051, 0.4293], ["O", 0.4196, 0.2903, 0.7311], ["Y", 0.1585, 0.717, 0.9066], ["Y", 0.5462, 0.913, 0.6632], ["O", 0.5459, 0.42, 0.9397], ["O", 0.6733, 0.787, 0.5623], ["O", 0.2781, 0.3392, 0.9353], ["Y", 0.0196, 0.7685, 0.4545], ["Sm", 0.8254, 0.0413, 0.6903], ["O", 0.9459, 0.3804, 0.5261], ["Y", 0.578, 0.5781, 0.8359], ["Y", 0.5649, 0.1474, 0.4489], ["Sm", 0.0125, 0.594, 0.2136], ["O", 0.4355, 0.8007, 0.5463], ["Y", 0.6667, 0.4634, 0.0886], ["Y", 0.9801, 0.2853, 0.1225], ["O", 0.5106, 0.765, 0.8011], ["Y", 0.7645, 0.9155, 0.4475], ["O", 0.689, 0.3062, 0.523], ["O", 0.9104, 0.8876, 0.5962], ["Y", 0.4498, 0.2522, 0.9359], ["Y", 0.1289, 0.1041, 0.9629], ["O", 0.4386, 0.037, 0.5329], ["O", 0.1672, 0.1191, 0.7617], ["O", 0.1368, 0.7323, 0.2967], ["O", 0.7898, 0.867, 0.0745], ["Y", 0.9062, 0.5338, 0.9433], ["Sm", 0.3642, 0.9236, 0.9182], ["O", 0.9615, 0.1345, 0.56], ["O", 0.674, 0.0312, 0.5645], ["Sm", 0.487, 0.4202, 0.3003], ["O", 0.1821, 0.6454, 0.532], ["Y", 0.8028, 0.4082, 0.6459], ["Sm", 0.3394, 0.9196, 0.4157], ["Y", 0.2852, 0.4188, 0.7737], ["Sm", 0.3323, 0.693, 0.6663], ["Sm", 0.3253, 0.1455, 0.6418], ["Y", 0.32, 0.1381, 0.1966], ["O", 0.8976, 0.6955, 0.3251], ["O", 0.2142, 0.9921, 0.273], ["O", 0.9399, 0.9352, 0.3561], ["O", 0.1615, 0.9189, 0.5191], ["Sm", 0.0944, 0.9292, 0.7133], ["O", 0.3562, 0.5407, 0.2022], ["O", 0.2129, 0.1789, 0.4651], ["Y", 0.0606, 0.5371, 0.6429], ["O", 0.8226, 0.2353, 0.7393], ["O", 0.5985, 0.5896, 0.2687], ["O", 0.0492, 0.4598, 0.0686], ["O", 0.7669, 0.6551, 0.8738], ["Sm", 0.8142, 0.7317, 0.6923], ["O", 0.0137, 0.9893, 0.0973], ["O", 0.4397, 0.5446, 0.4612], ["O", 0.7998, 0.3852, 0.9825], ["O", 0.9477, 0.4524, 0.7721], ["Y", 0.9378, 0.874, 0.9502], ["O", 0.452, 0.2953, 0.454], ["O", 0.2508, 0.8218, 0.7723], ["Y", 0.1127, 0.3325, 0.4437], ["O", 0.5975, 0.6455, 0.033], ["O", 0.1487, 0.9141, 0.9436], ["O", 0.1569, 0.362, 0.6413], ["O", 0.6593, 0.8294, 0.3217], ["O", 0.7328, 0.9029, 0.7954]]}, "run_times": ["r²SCAN and HSE06 on the channel's crystal in our DFT code (8 atoms): 46 s on 16 vCPUs (Intel Xeon).", "melt, quench and vibrations of the glass with PET-MAD, 6 runs (100 atoms): 1,070 to 2,047 s each on 4 vCPUs (AMD EPYC, Intel Xeon).", "r²SCAN relaxation of the glass in our DFT code, 6 runs (100 atoms): 304 to 587 s each on 16 vCPUs (AMD EPYC, Intel Xeon).", "levels of the glass in our DFT code, once with HSE06 and twice with dielectric-dependent PBE0, 6 runs (100 atoms): 270 to 549 s each on 16 vCPUs (AMD EPYC, Intel Xeon).", "melt and quench of the insulator on the channel with PET-MAD, 10 runs (225 atoms): 669 to 1,077 s each on 16 vCPUs (AMD EPYC, Intel Xeon).", "r²SCAN relaxation of the stack in our DFT code, 10 runs (225 atoms): 293 to 759 s each on 16 vCPUs (AMD EPYC, Intel Xeon)."]}